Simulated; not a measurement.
{"film": "amorphous Ga–Zn oxide (Ga:Zn = 1:1)", "defect": "one H in an oxygen vacancy", "method": "Plane-wave PAW DFT in VASP 6.6.1, with the potentials In_d, Ga_d_GW, Zn, O and H, at 450 eV, in a periodic amorphous cell of about 72 metal atoms, made self-consistent at the one k-point (¼, ¼, ¼). Each run begins with a rough one in PBEsol, which in a charged cell gives a BRMIX warning, as it starts from neutral atoms. Every run is a single point at a structure that r²SCAN relaxed in our DFT code, in a cell that a learned potential had quenched. A defect's structure is a minimum from a search about one site. It needn't be the lowest there, nor its charge the stable one. The cell has one defect for about 100 O, and a uniform background cancels any charge. Its O are matched to the perfect film's by the least movement, which also names any vacant site, and a distance from the defect is from the nearest of that site and its H. r²SCAN and LAK are meta-GGAs, and HSE06 is a screened hybrid. A shift is a core electron's binding energy, as XPS sees it, less its element's mean in the perfect cell. An initial-state shift has no hole, and is that of the depth of r²SCAN's 1s level, for the metals too. A shift with the hole comes from the cost in total energy of taking an electron from one atom's O 1s, In 3d, Ga 2p or Zn 2p shell and out of the cell, while the valence electrons relax, without spin, and the atoms and the other core electrons are held. That cost less the 1s level's depth is set against its mean over eight O, or two atoms of that metal, drawn at random from the perfect cell, and the difference is added to the initial-state shift. A defect's cell is aligned with the perfect one on the levels of the half of the atoms that lie furthest from the defect. The atoms described are any hydroxyl's O, the nearest metal to any H on metal and, where electrons are trapped, the nearby metal or pair of metals whose spheres gain most s electrons in r²SCAN. Beside an H, those must also match the metals that hold the electrons in our DFT code. If that leaves no O or no metal, the most changed one is added, which is that within 4 Å whose 1s level the defect moves most, up or down. In, Ga and Zn count as bonded to O within 2.65, 2.35 and 2.5 Å, and to H within 2.45, 2.2 and 2.25, and H to O within 1.3.", "film's_making": "The film is modelled by 8 cubic, periodic and stoichiometric cells of 162 atoms, with no surface and no hydrogen of their own. A learned potential cooled each from a melt, at 10 K/ps from 1,900 to 700 K, at no pressure. r²SCAN relaxed the cells to zero pressure, though a cube keeps a shear stress of about 1 GPa, and aged them: it put a vacancy (neutral, and +2) or a proton at each O, or a hydride beside each metal atom, relaxed, undid that and relaxed again, and kept any form that was over 0.04 eV lower with no O–O or metal–metal bond. A wider search can still find lower ones. A sputtered or ALD film isn't made so, and its structure may differ.", "known_errors": "An initial-state shift can have the wrong sign beside a defect: in our first 450 or so defects, r²SCAN's hole added 0.4 to 1.0 eV at a hydroxyl, and took 0.3 to 1.0 eV from a metal with trapped electrons, 0.2 ± 0.1 from a hydride's metal and 0.1 ± 0.2 from an O beside a vacancy. Beside a charged defect that was alone, with no free carriers, the shifts would be roughly 0.2 eV higher for each positive charge and lower for each negative one, which can be 100% of them, and that isn't added. The few drawn atoms leave the zero of the shifts with a hole unsure by about 0.04 eV, or 8% of a shift of 0.5 eV. In five defects' cells, a cutoff of 600 eV or four k-points moved r²SCAN's shifts by at most 0.01 eV, or 2% of their mean size. Between gases, such shifts were within about 5% of those of PySCF with all electrons, though each metal had only two or three gases. No larger cell was tried, and no second code has repeated a film.", "lab_check": "Against hydroxyls' measured O 1s shifts in eight crystalline hydroxides and oxyhydroxides, r²SCAN's were 14% (0.16 eV) off on average, mostly too small, which passes our bar of 25%. LAK's and HSE06's were 12% off. In amorphous InGaZnO₄, ZnGa₂O₄ and ZnAl₂O₄, seven separations of O 1s from a metal's line, less the same in that metal's own oxide, were 92% (0.23 eV) off in r²SCAN, which misses that bar, though the sources themselves scatter by 0.1 to 0.3 eV. The shifts of metal–metal bonds in GaSe and InSe had the right sign and were 33% too small, but are too few for a test. No shift at a vacancy or a hydride was checked.", "series": "XPS shifts: single H atoms in oxygen vacancies in amorphous Ga–Zn oxide (Ga:Zn = 1:1)", "cell": {"name": "cell 8, site 138", "atoms_with_no_defect": "Ga36 Zn36 O90", "side_Å": 12.65, "film's_density_g/cm³": 5.17}, "charge": "−1", "hydrogen_is": "H on metal", "metals_about_the_vacant_site_in_the_perfect_film": "Ga2Zn", "atoms_within_4_Å_of_the_defect_or_described_below,_by_their_numbers_in_this_cell,_xyz_in_Å": "the vacant site: -0.73 -0.34 0.98; H 161: 0.00 0.00 0.00; Ga 24: 1.37 0.03 0.71; Zn 71: -1.97 0.77 0.88; Ga 0: -1.70 -1.59 1.64; O 81: 1.79 1.90 0.74; O 120: -0.39 -2.54 2.58; O 130: 2.60 -0.90 -0.34; O 144: 0.48 1.80 -2.15; O 157: 1.80 -0.60 2.37; O 114: -1.36 2.66 0.25; O 149: 0.02 1.74 3.07; O 73: 0.40 -3.08 -0.41; O 78: -3.56 0.31 -0.31; O 86: -2.34 -3.04 0.53; Zn 37: 2.13 2.17 -1.18; Ga 7: 1.87 -2.31 -1.33; O 113: -2.91 1.47 2.60; Ga 5: -0.97 2.80 -1.54; Zn 54: 0.91 0.20 3.86; O 87: -2.91 -1.77 3.25; Zn 44: 0.23 3.04 1.64; Ga 21: -1.56 1.49 3.90; O 155: -2.09 -2.00 -2.07; Zn 45: 0.87 -3.50 1.53; Ga 30: -1.33 -3.30 -1.03; Ga 29: -3.57 -1.19 -1.32; O 133: -0.96 -0.13 4.79; Zn 68: -1.08 -2.09 4.36; Zn 39: -3.96 -0.09 3.21; O 99: 1.58 -2.03 -3.05", "about_this_form": ["Its H is bonded as at charge +1, and metals nearby trap the two further electrons. Except in Ga-rich films with no In, such forms nearly always lie over their site's form at +1 in HSE06, even with the Fermi level at the conduction edge."], "atoms": [{"line": "O 1s of atom 120", "is": "the most changed O within 4 Å", "neighbours_(and_how_many_O_each_metal_has)": "Ga at 1.87 Å (3 O), Zn at 1.91 Å (4 O), Zn at 1.96 Å (4 O)", "from_the_defect_Å": 2.74, "in_the_perfect_film": "Ga at 1.82 Å (4 O), Zn at 1.96 Å (4 O), Zn at 2.00 Å (4 O)", "moved_from_there_Å": 0.35, "initial-state_shift_in_r²SCAN_eV": -0.64, "of_which_the_change_from_the_perfect_film_eV": -0.36, "shift_with_the_hole_eV": {"r²SCAN": -0.82, "LAK": -0.83, "HSE06": -0.88}}, {"line": "Ga 2p of atom 24", "is": "the nearest metal to an H on metal", "neighbours": "O at 1.82, 1.87 and 1.92 Å; H at 1.54 Å; nearest metal Zn at 2.96 Å", "from_the_defect_Å": 1.54, "in_the_perfect_film": "O at 1.81, 1.82, 1.88 and 1.93 Å; nearest metal Zn at 3.07 Å", "moved_from_there_Å": 0.35, "initial-state_shift_in_r²SCAN_eV": -0.12, "of_which_the_change_from_the_perfect_film_eV": -0.05, "shift_with_the_hole_eV": {"r²SCAN": -0.39, "LAK": -0.38, "HSE06": -0.45}}, {"line": "Ga 2p of atom 0", "is": "a metal with a share of the trapped electrons", "neighbours": "O at 1.87, 1.93 and 2.02 Å; nearest metal Zn at 2.50 Å", "from_the_defect_Å": 1.72, "in_the_perfect_film": "O at 1.82, 1.87, 1.87 and 1.87 Å; nearest metal Zn at 3.01 Å", "moved_from_there_Å": 0.41, "s_electrons_gained_in_r²SCAN": 0.17, "initial-state_shift_in_r²SCAN_eV": -0.31, "of_which_the_change_from_the_perfect_film_eV": -0.37, "shift_with_the_hole_eV": {"r²SCAN": -0.87, "LAK": -0.85, "HSE06": -0.95}}, {"line": "Zn 2p of atom 71", "is": "a metal with a share of the trapped electrons", "neighbours": "O at 2.03, 2.08 and 2.09 Å; nearest metal Ga at 2.50 Å", "from_the_defect_Å": 1.66, "in_the_perfect_film": "O at 1.94, 1.95, 1.97 and 2.02 Å; nearest metal Zn at 3.07 Å", "moved_from_there_Å": 0.36, "s_electrons_gained_in_r²SCAN": 0.05, "initial-state_shift_in_r²SCAN_eV": 0.57, "of_which_the_change_from_the_perfect_film_eV": 0.34, "shift_with_the_hole_eV": {"r²SCAN": 0.07, "LAK": 0.06, "HSE06": 0.03}}], "other_atoms_within_4_Å": {"columns": "the atom (and its neighbours), its distance from the defect in Å, its initial-state shift in r²SCAN, and the change in that from the perfect film, in eV", "rows": ["O 81 (Ga2Zn2) 2.71 0.44 -0.17", "O 130 (Ga3, was Ga2) 2.78 -0.24 0.28", "O 144 (Ga2Zn) 2.85 0.24 -0.10", "O 157 (GaZn2) 2.90 -0.41 0.04", "O 114 (GaZn3) 3.00 0.15 -0.19", "O 149 (GaZn2) 3.04 -0.64 0.00", "O 73 (Ga2Zn) 3.13 0.21 0.01", "O 78 (Ga2Zn) 3.17 0.21 -0.34", "O 86 (Ga2Zn) 3.18 -0.01 -0.23", "Zn 37 (4 O) 3.26 -0.10 -0.06", "Ga 7 (4 O) 3.26 -0.42 0.08", "O 113 (GaZn3) 3.27 0.42 -0.23", "Ga 5 (4 O) 3.34 0.11 -0.01", "Zn 54 (4 O) 3.36 -0.39 -0.02", "O 87 (Ga2Zn2, was Ga2Zn) 3.46 0.27 -0.02", "Zn 44 (5 O) 3.46 -0.86 -0.01", "Ga 21 (4 O) 3.54 0.03 -0.03", "O 155 (Ga3) 3.56 0.26 -0.13", "Zn 45 (4 O) 3.59 0.11 -0.07", "Ga 30 (4 O) 3.63 0.22 0.01", "Ga 29 (4 O) 3.75 0.43 -0.09", "O 133 (GaZn3) 3.82 0.47 0.14", "Zn 68 (4 O) 3.82 0.10 -0.30", "Zn 39 (4 O) 3.93 0.03 0.03", "O 99 (Ga2) 3.99 -0.98 -0.14"]}, "initial-state_shifts_in_r²SCAN_of_the_cell's_89_O": {"mean_change_from_the_perfect_film_of_the_15_within_4_Å_eV": -0.1, "greatest_eV": {"here": 1.05, "at_the_same_sites_in_the_perfect_film": 1.09}, "number_over_+0.8_eV": {"here": 1, "at_the_same_sites_in_the_perfect_film": 2}}, "rough_addition_to_the_shifts_beside_the_defect_if_it_were_alone,_with_no_background_or_free_carriers,_as_a_point_charge_in_the_film's_calculated_static_permittivity_eV": -0.24, "mean_seconds_for_one_hole_on_16_vCPUs,_with_the_last_two_starting_from_r²SCAN's_orbitals": {"the start in PBEsol": 268, "r²SCAN": 341, "LAK": 342, "HSE06": 2833}, "run_times": ["r²SCAN ground state, with core levels and field gradients, in VASP, 2 runs (162 atoms): 551 to 957 s each on 16 vCPUs (AMD EPYC).", "single points with a core hole in r²SCAN, then LAK, then HSE06, in VASP, 4 runs (162 atoms): 2,775 to 4,711 s each on 16 vCPUs (AMD EPYC, Intel Xeon).", "LAK ground state, with core levels and field gradients, in VASP (162 atoms): 385 s on 16 vCPUs (AMD EPYC).", "HSE06 ground state, with core levels and field gradients, in VASP (162 atoms): 3,108 s on 16 vCPUs (AMD EPYC)."]}